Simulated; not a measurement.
{"formula": "CsMgMn2I8", "space_group": "R-3", "property": "Bader charges", "method": {"name": "r²SCAN+U+rVV10 (U = 1.7 eV on Mn), with Bader's analysis of the density", "program": "our DFT code", "known_error": "In our tests on over 100 crystals, our DFT code's and VASP's mean charges of an element differed by 0.01 e in the median, and by about 0.3 e at most, in perchlorates, where our DFT code's match a calculation with all the electrons."}, "notes": ["Sites are numbered by element in the order of the structure's list, and are given only where an element's atoms differ by 0.05 e or more.", "A Bader charge is not an oxidation state: in a salt it's usually smaller, and in an alloy it also counts how the atoms share the space.", "Our own script averages the atoms' charges, and gives any maximum of the density on a bond between two like atoms of a non-metal or metalloid to those atoms.", "Electrons between the atoms, as in an electride, count as an atom's unless the density has a maximum there.", "The values leave out spin–orbit coupling.", "The remaining notes are on the crystal's structure and ground state.", "r²SCAN+U+rVV10 can choose the wrong magnetic order, or give one to a crystal that really has none."], "caution": "The crystal's structure or ground state is in some doubt; see the notes after the results.", "structure": {"cell": {"a": 7.278, "c": 30.532}, "sites": [["Cs", "3a", 0, 0, 0], ["Mg", "3b", 0, 0, 0.5], ["Mn", "6c", 0, 0, 0.2467], ["I", "6c", 0, 0, 0.334], ["I", "18f", 0.025, 0.3377, 0.5552]], "relaxed_in": "r²SCAN+U+rVV10 (U = 1.7 eV on Mn)", "starting_structure": "a calculated one from the Alexandria database"}, "values": {"mean_charges_e": {"Cs": 0.85, "Mg": 1.68, "Mn": 1.16, "I": -0.61}, "charges_of_unlike_sites_e": {"I1": -0.53, "I2": -0.63}, "mean_basin_volumes_Å3": {"Cs": 41.8, "Mg": 6.5, "Mn": 16.1, "I": 48.3}}, "ground_state": {"method": "r²SCAN+U+rVV10", "program": "our DFT code", "energy_above_hull_meV_per_atom": 97, "magnetic_order": "ferromagnetic"}, "notes_on_the_results": {"notes": ["The remaining notes are on the crystal's structure and ground state.", "The ground state's Fermi level lies about 0.2 eV below a gap of about 2.9 eV, with 1 hole between them for every 12 atoms.", "The crystal comes out as a metal with its U, which suits insulators: a U favours moments, and an order of charges or orbitals that would open a gap can be missed."]}, "run_times": {"this_property": ["Our DFT code, r²SCAN+U+rVV10 single point with Bader charges (12 atoms, 196 k-points, spin-polarised): 7.5 min on 16 vCPUs (Intel Xeon)."]}}